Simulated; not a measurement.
{"material": "amorphous Si₄₃H₃₈C₁₉ at 2.251 g/cm³", "family": "covalent amorphous films", "design": {"base": "Si", "second": "H", "second_percent": 38, "third": "C", "third_percent": 19, "fourth": null, "fourth_percent": 0, "packing": 103}, "nominal_atomic_percent": {"C": 19.0, "H": 38.0, "Si": 43.0}, "method": "One cell of this glass, which learned potentials quenched from the melt and DFT then relaxed. One cell's values scatter about the glass's. Springs hindered gas molecules from forming while it was hot, and where there is Si they also hinder any O from bonding to C or H. The density is an input. So fast a quench leaves far more dangling bonds than a real film has, and the composition may really crystallise or unmix. VASP then calculated the cells in r²SCAN+rVV10 at one k-point, without spin. A learned potential proposes how the ions follow a strain or a field, and directions in which it slides are pinned. That can leave one cell's modulus a fifth too high. The moduli are Voigt's averages, an upper bound. Neighbours are counted within 0.4 Å of the sum of their covalent radii but not across four-membered rings, and their means are over the atoms other than hydrogen. The mean bond length averages each kind of bond's median, and leaves out bonds to hydrogen. The formation energy is from the elements' crystals and molecules, with no correction. The electrons' responses are plain r²SCAN's. The spectrum is of independent electrons on a finer mesh, with the empty bands raised by HSE06's shift. The index is at 633 nm, from ε∞ in a finite field, with that spectrum's dispersion.", "check_against_measurements": {"summary": "Against measurements on deposited films, at their measured densities, this method's mean error, and its root-mean-square error in a change, were: Young's modulus 15% high and 31% (9 cases, and 4 with no value); index 31% high and 76% (10 cases, and 7 with no value); dielectric constant κ 4% low and 23% (13 cases, and 1 with no value). Over amorphous materials of all sorts, they were 1% high and 2% for 50 bond lengths, and 1% high and 13% for 53 coordination numbers. The index did no better than predicting no change. No formation energy or thermal conductivity was compared.", "properties": {"Young's modulus": {"bar": "missed, with an error in a change of 31%, against a bar of 22% and 143% for predicting no change", "least_change_taken_as_resolved": "37%"}, "dielectric constant κ": {"bar": "missed, with an error in a change of 23%, against a bar of 15% and 40% for predicting no change", "least_change_taken_as_resolved": "27%"}, "mean bond length": {"bar": "missed, with an error in a change of 2.7% among films, against a bar of 2% and 22% for predicting no change", "least_change_taken_as_resolved": "4%"}, "mean coordination number": {"bar": "missed, with an error in a change of 13% (15% among films), against a bar of 10% and 69% for predicting no change", "least_change_taken_as_resolved": "17%"}}, "failed": {"refractive index": "an error in a change of 76%, against a bar of 3.5% and 18% for predicting no change"}}, "caution": "Some of these results are doubtful; see the notes after them.", "atoms_in_the_cell": {"C": 26, "H": 52, "Si": 59}, "density_g_per_cm3": 2.251, "youngs_modulus_gpa": 87.388, "mean_coordination": 4.035, "mean_bond_length_angstrom": 2.145, "formation_energy_ev_per_atom": 0.142, "pressure_gpa": 6.48, "bulk_modulus_gpa": 79.891, "shear_modulus_gpa": 33.159, "failures": [], "structure_from_the_learned_potential": {"cubic_cell_side_angstrom": 11.425, "positions_angstrom": {"C": [[6.043, 6.426, 4.589], [4.059, 9.164, 1.649], [10.105, 8.309, 1.75], [10.151, 6.56, 8.506], [6.033, 6.844, 1.639], [8.817, 7.02, 3.536], [2.911, 10.364, 10.338], [10.654, 8.652, 4.131], [0.947, 10.799, 1.036], [10.02, 9.668, 10.586], [9.203, 9.224, 9.393], [4.228, 8.812, 5.302], [6.889, 9.199, 3.669], [7.364, 9.475, 0.6], [3.308, 6.744, 3.194], [8.561, 6.708, 11.113], [9.787, 8.015, 3.132], [0.502, 6.808, 11.324], [1.809, 11.026, 4.104], [8.598, 10.681, 6.789], [6.744, 10.513, 11.058], [3.111, 6.739, 0.144], [1.777, 6.139, 0.352], [1.442, 10.655, 5.529], [5.046, 10.825, 8.112], [2.008, 7.549, 3.328]], "H": [[4.726, 9.632, 0.937], [6.671, 8.954, 7.973], [4.33, 9.563, 4.527], [8.318, 9.834, 9.277], [0.36, 0.023, 1.679], [0.409, 11.016, 8.829], [5.108, 10.22, 9.004], [5.027, 8.991, 6.021], [3.29, 8.986, 5.821], [4.157, 10.525, 7.558], [9.796, 9.385, 8.497], [1.356, 9.572, 5.622], [8.347, 8.369, 5.71], [1.299, 7.331, 2.524], [6.09, 9.792, 3.237], [4.28, 9.594, 2.621], [2.19, 10.979, 6.255], [1.618, 9.227, 7.855], [0.317, 10.488, 0.215], [1.118, 10.563, 3.412], [11.102, 8.753, 1.732], [0.488, 11.072, 5.847], [10.952, 9.104, 10.605], [10.965, 8.681, 6.947], [3.044, 9.451, 1.399], [3.862, 9.861, 10.475], [7.835, 9.677, 3.411], [6.788, 10.183, 10.024], [6.799, 9.283, 4.748], [1.5, 7.293, 4.259], [8.283, 10.734, 5.748], [10.556, 10.968, 3.93], [7.451, 7.088, 8.812], [6.934, 9.697, 1.571], [2.126, 9.603, 10.369], [9.59, 10.234, 6.799], [0.699, 7.889, 11.357], [1.224, 9.906, 1.594], [2.181, 8.624, 3.349], [6.105, 7.668, 10.474], [2.79, 10.61, 3.865], [11.208, 7.879, 4.683], [5.68, 10.628, 11.275], [9.46, 10.932, 1.541], [10.329, 10.698, 10.411], [11.391, 9.291, 3.667], [7.914, 10.016, 7.299], [10.107, 9.224, 4.883], [5.677, 10.826, 5.364], [5.907, 10.595, 7.494], [2.895, 10.798, 9.343], [3.021, 7.672, 11.001]], "Si": [[3.476, 5.99, 6.552], [0.065, 0.99, 9.241], [5.467, 1.6, 2.848], [4.026, 5.536, 10.274], [9.204, 1.424, 9.679], [4.311, 7.05, 4.73], [9.592, 4.035, 5.942], [10.169, 6.703, 0.748], [6.189, 4.698, 3.975], [4.042, 7.053, 8.521], [3.476, 1.425, 1.822], [10.173, 0.941, 4.098], [5.889, 4.926, 1.678], [9.193, 9.67, 0.82], [1.537, 4.298, 5.053], [7.358, 0.897, 11.079], [7.519, 1.767, 1.778], [4.204, 3.863, 6.407], [7.683, 3.275, 4.969], [1.895, 7.809, 8.205], [8.687, 1.006, 7.441], [6.092, 4.462, 9.751], [1.458, 2.033, 10.732], [5.518, 2.293, 10.444], [1.179, 6.05, 6.56], [4.351, 3.441, 3.87], [2.418, 0.185, 0.227], [8.884, 7.409, 9.451], [10.018, 4.712, 8.187], [10.404, 1.89, 6.168], [6.305, 4.259, 7.414], [6.92, 7.38, 3.262], [8.047, 4.901, 10.9], [7.935, 1.192, 3.947], [7.994, 4.002, 1.6], [5.763, 0.827, 5.04], [0.388, 6.531, 9.44], [1.987, 1.435, 3.624], [1.838, 4.501, 1.095], [9.533, 5.468, 2.602], [5.027, 1.237, 8.421], [11.409, 3.178, 0.652], [2.748, 4.952, 3.194], [2.721, 3.683, 9.6], [8.842, 6.977, 5.461], [6.697, 2.035, 6.876], [10.912, 4.38, 4.066], [6.986, 7.651, 0.248], [0.802, 2.292, 7.474], [6.864, 6.198, 6.245], [11.371, 2.432, 2.883], [4.191, 7.317, 1.654], [4.093, 3.452, 0.722], [3.115, 2.261, 7.695], [9.781, 3.6, 10.214], [0.947, 4.536, 8.334], [10.638, 7.234, 6.847], [6.186, 7.574, 7.929], [3.535, 1.786, 5.368]]}}, "structure_relaxed_by_dft": {"cubic_cell_side_angstrom": 11.425, "positions_angstrom": {"C": [[6.055, 6.421, 4.597], [4.032, 9.167, 1.681], [10.065, 8.347, 1.723], [10.164, 6.542, 8.419], [6.008, 6.829, 1.631], [8.813, 7.022, 3.515], [3.007, 10.576, 10.449], [10.717, 8.596, 4.084], [0.924, 10.754, 1.097], [9.983, 9.669, 10.543], [9.176, 9.227, 9.332], [4.22, 8.831, 5.293], [6.903, 9.19, 3.663], [7.323, 9.457, 0.581], [3.31, 6.705, 3.245], [8.523, 6.722, 11.031], [9.782, 8.029, 3.101], [0.442, 6.828, 11.27], [1.743, 11.237, 4.184], [8.663, 10.623, 6.706], [6.728, 10.544, 11.073], [3.033, 6.749, 0.216], [1.667, 6.178, 0.442], [1.436, 10.705, 5.573], [5.08, 10.797, 8.127], [2.028, 7.54, 3.414]], "H": [[4.734, 9.61, 0.979], [6.657, 8.876, 7.954], [4.3, 9.592, 4.52], [8.273, 9.822, 9.222], [0.214, 11.368, 1.653], [0.511, 10.992, 8.964], [5.043, 10.142, 8.99], [5.012, 9.029, 6.019], [3.278, 8.98, 5.823], [4.201, 10.582, 7.512], [9.78, 9.41, 8.442], [1.433, 9.61, 5.569], [8.466, 8.33, 5.766], [1.304, 7.353, 2.613], [6.074, 9.788, 3.289], [4.218, 9.615, 2.655], [2.178, 11.025, 6.314], [1.646, 9.354, 7.997], [0.412, 10.34, 0.233], [1.018, 10.839, 3.478], [11.06, 8.805, 1.675], [0.456, 11.018, 5.943], [10.915, 9.098, 10.574], [11.062, 8.602, 6.839], [3.03, 9.45, 1.374], [4.004, 10.176, 10.598], [7.839, 9.677, 3.37], [6.695, 10.213, 10.035], [6.87, 9.232, 4.752], [1.55, 7.275, 4.361], [8.374, 10.728, 5.656], [10.439, 10.85, 3.978], [7.464, 6.957, 8.76], [6.905, 9.656, 1.564], [2.317, 9.726, 10.4], [9.645, 10.144, 6.726], [0.634, 7.913, 11.298], [1.25, 9.926, 1.729], [2.236, 8.614, 3.452], [6.031, 7.671, 10.439], [2.722, 10.856, 3.863], [11.242, 7.77, 4.59], [5.682, 10.725, 11.348], [9.399, 10.977, 1.478], [10.31, 10.698, 10.375], [0.044, 9.23, 3.626], [7.942, 9.956, 7.172], [10.207, 9.155, 4.873], [5.801, 10.727, 5.404], [5.958, 10.547, 7.535], [2.967, 11.067, 9.477], [2.958, 7.666, 11.032]], "Si": [[3.45, 6.009, 6.617], [0.13, 0.985, 9.262], [5.405, 1.56, 2.872], [3.951, 5.485, 10.369], [9.245, 1.367, 9.634], [4.322, 7.04, 4.78], [9.68, 4.013, 5.873], [10.107, 6.742, 0.687], [6.172, 4.67, 3.987], [3.989, 7.027, 8.604], [3.374, 1.617, 1.914], [10.146, 0.849, 4.109], [5.876, 4.895, 1.699], [9.15, 9.687, 0.782], [1.452, 4.035, 4.827], [7.431, 0.904, 11.088], [7.454, 1.815, 1.777], [4.258, 3.864, 6.426], [7.708, 3.326, 5.006], [1.897, 7.903, 8.219], [8.765, 0.947, 7.4], [6.03, 4.495, 9.687], [1.383, 2.09, 10.825], [5.608, 2.304, 10.465], [1.227, 5.756, 6.465], [4.349, 3.377, 3.993], [2.365, 0.277, 0.374], [8.886, 7.401, 9.355], [9.968, 4.688, 8.077], [10.485, 1.859, 6.133], [6.38, 4.213, 7.393], [6.92, 7.364, 3.248], [8.004, 4.896, 10.802], [7.948, 1.274, 3.924], [7.979, 4.03, 1.489], [5.913, 0.715, 5.043], [0.411, 6.542, 9.369], [1.874, 1.714, 3.774], [1.631, 4.557, 1.188], [9.485, 5.455, 2.505], [5.116, 1.218, 8.473], [11.207, 3.241, 0.585], [2.807, 4.876, 3.151], [2.661, 3.676, 9.648], [8.9, 6.929, 5.442], [6.757, 1.968, 6.882], [10.822, 4.281, 3.885], [6.939, 7.636, 0.204], [0.88, 2.244, 7.461], [6.899, 6.171, 6.239], [11.168, 2.321, 2.728], [4.153, 7.308, 1.687], [4.088, 3.52, 0.702], [3.207, 2.271, 7.774], [9.681, 3.588, 10.042], [0.898, 4.463, 8.349], [10.792, 7.138, 6.764], [6.141, 7.497, 7.949], [3.72, 1.66, 5.462]]}}, "notes_on_the_results": {"known_limit": "A later test found that the cells of amorphous Si₄₃H₃₈C₁₉ at 2.251 g/cm³ (a packing of 103) have partly unmixed. On average, Si is 79% of the atoms in a cell's richer half and 23% in the other, where a random mix would give about 50% and 36%. The means over the cells may therefore depend on their size, and needn't be a uniform film's. "}, "run_times": ["melt and quenches on learned NEPs in LAMMPS, and an anneal on PET-MAD-S 1.6, 6 runs (136 to 137 atoms): 7,940 to 8,372 s each on 4 vCPUs (AMD EPYC).", "r²SCAN+rVV10 relaxation in VASP, 6 runs (136 to 137 atoms): 501 to 1,112 s each on 16 vCPUs (AMD EPYC, Intel Xeon).", "r²SCAN response to a field in VASP, with no result, 2 runs: 76 to 100 s each on 16 vCPUs (AMD EPYC).", "r²SCAN+rVV10 elastic constants in VASP, 6 runs (136 to 137 atoms): 706 to 1,457 s each on 16 vCPUs (AMD EPYC, Intel Xeon).", "HSE06 levels in VASP, 4 runs (136 to 137 atoms): 95 to 147 s each on 16 vCPUs (AMD EPYC, Intel Xeon).", "r²SCAN optical spectrum in VASP, 4 runs (136 to 137 atoms): 306 to 716 s each on 16 vCPUs (AMD EPYC).", "r²SCAN response to a field in VASP, 2 runs (136 to 137 atoms): 1,714 to 1,760 s each on 16 vCPUs (AMD EPYC).", "r²SCAN+rVV10 force constants in VASP, 2 runs (136 to 137 atoms): 801 to 930 s each on 16 vCPUs (AMD EPYC)."]}